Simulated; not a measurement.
{"film": "Ir", "face": "Ir(111)", "precursor": "Ir(EtCp)(chd)", "co_reactants": ["CH3CH2I", "H2"], "abbreviations": {"EtCpH": "1-ethylcyclopentadiene, C7H10", "EtCp": "ethylcyclopentadienyl, C7H9", "chd": "1,3-cyclohexadiene, C6H8", "C6H6": "benzene, C6H6"}, "about": "A calculated cycle of thermal atomic layer deposition (ALD), in growth on one face of the film itself, so it says nothing of nucleation on another material. Its values are calculated, and use a measurement only where they say so. The precursor and the process may never have been tried, and volatility wasn't calculated. * marks an adsorbed species, (g) a gas and (s) a solid. Formulas show which atoms are joined, and no multiple bonds.", "caveat": "In rev-vdW-DF2's tests of this slab with Cl, CO and an adatom, a finer k-mesh than the energies' moved an energy of adsorption by up to 0.02 eV (1.0%), a wider cell (where the site was the same) by 0.05 eV (2.3%), and more held layers by 0.06 eV (2.9%), where the percentages are of those energies' mean size.", "series": ["Thermal ALD on Ir(111) with CH3CH2I and then H2, in which the metal's precursor changes", "Thermal ALD on Ir(111) from Ir(EtCp)(chd), in which the co-reactant changes", "Thermal ALD from Ir(EtCp)(chd) and CH3CH2I and then H2, in which the film or its face changes"], "conditions": "Ir(EtCp)(chd) at 10 Pa for 2 s, then CH3CH2I at 100 Pa for 10 s, then H2 at 100 Pa for 10 s, each followed by 5 s in vacuum.", "method": {"slab": "The slab was cut from the crystal at rev-vdW-DF2's lattice (a = 3.859 Å), and is 11.1 Å thick, with its lowest 67% of atoms held.", "dft": "Plane-wave PAW DFT in our DFT code. Each adsorbed fragment and each step was calculated alone on a slab about 11 to 14 Å wide. Learned potentials proposed poses and paths, and rev-vdW-DF2 gave the structures and the adsorbates' harmonic vibrations. r²SCAN+rVV10, optB88-vdW and RPBE are single points on those. optB88-vdW is close kin to rev-vdW-DF2, so their agreement shows little. RPBE has no dispersion, and can leave a molecule unbound on those structures, which acts as a false barrier to its landing, so its kinetics means little for bulky precursors.", "network": "The steps were listed by rule: the loss of each ligand, the scissions of small fragments, chosen transfers of H and of ligands, and the ways to volatile products. A step outside that list may be faster. A metal complex or silane that any of our cycles doses is taken only in the pose in which it lands, even where a step makes it on the face. Some have a form that is lower by 0.2 to about 2 eV, so such a step can be far too slow. A larger ligand breaks down only by the one or two routes that a rough search with the learned potential PET-MAD found easiest, and takes H in one order. That choice matters: for one Ru precursor, adding other cycles' carbon fragments cut the growth 7 to 600 times, and the precursor's own deposition thousands of times.", "rates": "Harmonic transition-state theory, on the adsorbates' own modes less a saddle's lowest, with those under 50 cm⁻¹ raised to that, and ideal gases with their full entropy. There's no tunnelling, and equivalent paths count once. Diffusion and a molecule's landing in its adsorbed state are assumed to have no barrier. An atom joins or leaves a solid, with no barrier, as a bare adatom. On a flat face a lone one usually lies well above the solid, so the last ligand may leave more easily at a real step or island. A metal atom can also do so with one of the face's O, as at a kink, and in a further run with one halogen. Either can give etching, which may or may not be real. Where DFT's layers of a compound film's own elements, or of Al or Zn, gather into islands, atoms also pass straight between those and the solids, which can speed etching as well as growth, though a step's values are a lone adatom's. Other atoms first have to leave theirs.", "simulation": "Our own mean-field rate equations, with 15 sites a nm² and nothing fitted to measurements, ran from the clean face for up to 100 cycles. Residues can go on building up for thousands, so even a growth that isn't marked as still changing may later fall, or stop. By-products never return, one with a metal, Si or B but no C or H leaves no faster than its vapour pressure in that functional allows (where it isn't also a reactant, and the calculated solids and 100 Pa of O2 can make it up; RPBE's is often many powers of ten above the others', and can give false etching), and the face keeps its structure. In a cycle, residues stay on top and block the face, and a solid that their chemical potentials favour is only noted. The precursor was also run by itself, on the steps that all its cycles on this face share, and once more with its metal's carbides, nitrides, oxides and phosphides free to grow and one atomic layer of the film within reach. Any carbon of its own can also become graphite, with no barrier, in a third such run, and in no other. In those three its own O, and its N except on a nitride, are crowded as its other fragments are. No other solid has a surface of its own, so the model can miss the growth of an oxide that ends a real window. The cycles ended sooner only where they repeated exactly, or were very slow to integrate. Any others are marked as still changing if their deposit varied by over 5% plus 0.005 atoms a nm² in the last 30, unless they swing. A swing's mean can depend on the time steps. Bare foreign adatoms that are under 1e-20 a site name no solid, unless the face also holds islands of them, or bare carbon chains.", "crowding": "A fragment's binding weakens as in DFT's layers of it, or of one with the same two or more atoms other than H, and steeply beyond the densest, which a small cell can make too sharp for a large ligand. Any other, and NH3, is raised by the layer's spreading pressure times its van der Waals footprint, and if it's volatile by at most its binding. Any attraction in DFT's layers is left out, unless single atoms gather into islands. A gas with a calculated vapour pressure counts as volatile above 1e-4 Pa, a sharp switch that can itself start or stop the growth. Only this cycle's own layers lend their curves, so another cycle on this face may crowd the same fragment differently. A molecule that may lie on top of the layer takes almost no room, so one that evaporates slowly can pile up past a layer. A metal complex's saddle is raised as its reactants are, and any other by the mean of its two sides. There are no hydrogen bonds between unlike species, so NH3 and H2O are hindered too much. In 5678 of our rev-vdW-DF2 calculations of a fragment or a saddle in a layer of another, made after this rule was chosen, the mean rise was 0.52 eV, and 0.80 eV by this rule, whose mean error was 0.50 eV (77% of the rises' mean size). 40% of those layers were of O, CO, Cl or F, and 75% on pure metals. A full layer can jam, since a step's products need their whole size in it, which can give a false lack of growth. Growth can be very sensitive to those sizes: making one residue 7% smaller cut one cycle's a hundredfold, and giving fragments that differ only in H their own sizes, in place of one, moved some onsets by over 200 K, in several functionals alike. The model also assumes that H crowds only H, that bare metal atoms crowd only each other, that a co-reactant's own O, N, halogen, Si, B, Al or Zn species crowd only each other (but for O beside a halide or oxide precursor), and that all the rest crowd each other. In DFT's layers those groups do crowd each other. The assumption stands in for a real layer's defects and for reactions on top of it, so the groups' amounts can add up to more than a real face holds. One further run has a single group. Where a layer was calculated in two cells, and its lone fragment binds more strongly in the wider one than in the narrower, that gain is left out, as is any smaller repulsion."}, "checks_against_measurements": ["This model missed our pass mark against published processes (70% of each outcome right, and temperatures within 50 K, better than guessing their median and 75% in order). So did an earlier version, whose cases guided its changes. It ran at its own doses, on flat faces, and is fitted to no case, but wasn't built blind to any. Growth counted, self-limited or not, at any temperature that the paper tried, unless one foreign solid stayed favoured. The figures are rev-vdW-DF2's. Its new cases are too few for a pass. Of 6 processes that grew the metal, it grew it in 3, but all of those are just old cases with one more dose. In 6 that grew an oxide or a nitride, it grew no metal, but nothing else either. For 7 precursors, its temperatures of decomposition were a mean 219 K from the published ones (42% of the absolute temperature; +162 K with its sign), or 120 K (23%; +40 K) if their carbon can become graphite, against 85 K for guessing their median. Many of the published ones are only upper bounds, and one is disputed. On the old cases, which are no test of the changes, it grew the metal in 19 of the 24 that did (RPBE in 4, and rev-vdW-DF2 in 2 if every adsorbate crowds every other), and wrongly in 3 of the 11 that didn't. It was off by 78 K (16%; +58 K) in 18 lowest reported temperatures of growth, against 47 K for guessing, and by 267 K (50%; +255 K) in 8 of decomposition, or 126 K (24%; +37 K) with graphite, against 86 K. Temperatures outside 50 to 650 °C count as those ends, and without graphite 9 of the 15 precursors didn't decompose below 650 °C. Most of the processes that grew the metal burn the ligands of Ru, Rh or Ir, and none confirms the model's growth from a chloride, or of a silicide or an aluminide.", "Against the tabulated enthalpies of 26 whole reactions of 12 precursors (halides, carbonyls and RuO₄), for each molecule of precursor, the mean absolute error was 1.57 eV (47% of the mean size) in rev-vdW-DF2, 1.59 (47%) in r²SCAN+rVV10, 1.94 (57%) in optB88-vdW and 1.76 (52%) in RPBE. Every one was too far uphill in every method, so the methods' spread doesn't show this error. VASP repeated three of them in all but RPBE, and was a further 0.05 to 0.36 eV uphill (2% to 13% of the error). In rev-vdW-DF2, 93 differences between them of over 0.3 eV (5.1 on average) were 15% off, and 95% had the right sign. So rev-vdW-DF2 missed our pass mark (0.5 eV and 15%). For 3 that burn two precursors' ligands, the mean absolute error was 5.53 eV (8.9% of the mean size) in rev-vdW-DF2, 4.46 (7.1%) in r²SCAN+rVV10, 5.67 (9.1%) in optB88-vdW and 4.88 (7.8%) in RPBE. So rev-vdW-DF2 missed our pass mark (the same).", "Against 15 barriers of small molecules on Ru, Rh, Ir and NiAl, derived from measurements (three are those of functionals that match molecular beams, one of them RPBE), the mean absolute error was 0.41 eV (46% of the mean size) in rev-vdW-DF2, 0.50 (55%) in r²SCAN+rVV10, 0.35 (39%) in optB88-vdW and 0.16 (18%) in RPBE. On average rev-vdW-DF2 put the 7 from the gas 0.56 eV (77%) too low, the 5 splittings on the surface 0.29 eV (31%) too low and the 3 recombinations 0.28 eV (22%) too high. In rev-vdW-DF2, 29 differences between them of over 0.2 eV (0.87 on average) were 58% off, and 86% had the right sign. So rev-vdW-DF2 missed our pass mark (0.2 eV and 25%, with differences under 50% off and 85% right in sign). RPBE met it. Trends between faces are barely tested. No measured case had a halogen, a precursor or a large ligand, or was on Mo or a silicide.", "Against 9 binding energies of H, O and small molecules on Ru, Rh and Ir, derived from measurements, the mean absolute error was 0.33 eV (29% of the mean size) in rev-vdW-DF2, 0.49 (43%) in r²SCAN+rVV10, 0.33 (29%) in optB88-vdW and 0.29 (25%) in RPBE. In rev-vdW-DF2, all of them were too strong. RPBE's error is mostly that of NH₃ and two alkanes, which it binds too weakly or not at all. In rev-vdW-DF2, 7 differences between them of over 0.2 eV (0.61 on average) were 25% off, and 100% had the right sign. So rev-vdW-DF2 missed our pass mark (0.2 eV and 25%, with differences under 50% off and 85% right in sign). Trends between faces are barely tested. No measured case had a halogen, a precursor or a large ligand, or was on Mo or a compound."], "this_network": {"fragments": 79, "steps": {"with a saddle": 89, "with no saddle on their lowest proposed path": 1, "with an estimated top": 4, "dropped, since a fragment of theirs falls apart by itself": 3}, "layers": 9}, "how_steps_are_given": "Each functional's list is the reaction energy and the barrier (electronic, in eV), and log10 of the rate constant per second at 200, 300 and 400 °C. All are for the bare face, and count from reactants that lie apart, so crowding changes them. A rate is the constant times each reactant's coverage, and a landing's is for one site at its dose's pressure. The bonds and the prefactor are rev-vdW-DF2's, and the prefactor goes with the electronic barrier at 300 °C. The lists of fastest steps rank only scissions, chosen transfers and desorption, and not additions or most other reverse steps, which may be faster.", "cycle": {"simulation": "rev-vdW-DF2's at 400 °C", "outcome": "self-limited growth, with solid C favoured", "its last cycle's balance for each Ir atom, to two figures, without traces but with side reactions, which an endless supply of gas can make huge": "Ir(EtCp)(chd)(g) + 130 CH3CH2I(g) → Ir(s) + 0.1 cyclo[C(CHCH3)CHCHCHCH](g) + 0.7 C6H6(g) + 130 C2H4(g) + 41 H2(g) + 52 I2(g) + 9 CH4(g) + 30 HI(g) + 0.62 I(g)", "doubt": "For its gases to leave at 400 °C, the model's crowding has to weaken their binding: I2's by at least 1.7 eV and I's by at least 1.1 eV. On a real face they may stay, or react in another way.", "route": "One closed route along that cycle's net flows, for one unit of Ir. Others run beside it, so its net reaction needn't be the balance. On balance this route takes up no CH3CH2I.", "net": {"reaction": "Ir(EtCp)(chd)(g) + 9/2 H2(g) → Ir(s) + 13/2 C2H4(g)", "electronic energy, and free energy at 200, 300 and 400 °C with each gas at 1 bar, in eV": {"rev-vdW-DF2": [1.11, -0.21, -0.58, -0.92], "r²SCAN+rVV10": [1.11, -0.22, -0.58, -0.92], "optB88-vdW": [0.86, -0.47, -0.83, -1.18], "RPBE": [-0.11, -1.43, -1.79, -2.14]}, "agreement": "The functionals agree on the sign at 300 °C, where they differ by up to 1.21 eV, or 128% of its mean size.", "by_other_methods": {"about": "Enthalpy at 298 K, partly from measurement. The gases and the solid's free atoms are in each method, in Gaussians, with rev-vdW-DF2's vibrations. The atoms condense by their elements' measured enthalpies of sublimation (CRC Handbook, 2000), and a compound forms from its elements in rev-vdW-DF2. It has no spin–orbit coupling, whose lowering of a heavy atom would put deposition further downhill. No rate or simulation uses it. Against the tabulated enthalpies of 12 reductions of gaseous halides and oxides by H₂, the mean absolute error was 0.46 eV (20% of the mean size) in ωB97M-V, 0.55 (23%) in ωB97M(2) and 0.35 (15%) in CCSD(T). So ωB97M-V missed our pass mark (0.5 eV and 15%). On the 26 reactions by which the slabs' methods were checked, the mean absolute error was 0.72 eV (21% of the mean size) in ωB97M-V, 0.85 (25%) in ωB97M(2) and 0.32 (9.4%) in CCSD(T). On the 3 that burn ligands, the mean absolute error was 1.68 eV (2.7% of the mean size) in ωB97M-V, 1.68 (2.7%) in ωB97M(2) and 0.32 (2.1%) in CCSD(T) (on the 1 that gave a value). No scored case had Rh or Ir.", "enthalpy_at_25_°C_eV": {"CCSD(T)": 1.61, "ωB97M-V": 1.41, "ωB97M(2)": 2.39}}}, "doses": [{"dose": "Ir(EtCp)(chd)", "sum": "Ir(EtCp)(chd)(g) + 9 CH* + 8 C* → Ir(s) + CCHCHC(C)CHC* + CCHCHCHC* + 9/2 CCHCHC* + 11/2 H2(g)", "steps": [{"step": "Ir(EtCp)(chd)(g) → Ir(EtCp)(chd)*", "rev-vdW-DF2": [-1.29, 0.0, 3.6, 3.6, 3.5], "r²SCAN+rVV10": [-1.71, 0.0, 3.6, 3.6, 3.5], "optB88-vdW": [-1.39, 0.0, 3.6, 3.6, 3.5], "RPBE": [0.55, 0.55, -7.9, -6.9, -6.1]}, {"step": "Ir(EtCp)(chd)* → Ir(chd)* + (EtCp)*", "note": "Its top is the highest of several saddles.", "rev-vdW-DF2": [-2.9, 0.42, 9.3, 9.9, 10.4], "r²SCAN+rVV10": [-3.12, 0.38, 9.8, 10.3, 10.7], "optB88-vdW": [-2.75, 0.55, 8.0, 8.8, 9.4], "RPBE": [-2.21, 1.06, 2.5, 4.3, 5.6], "bonds_at_the_saddle": "Ir–C 2.13 Å", "log10_prefactor": 13.6}, {"step": "Ir(chd)* → Ir(cyclo[CH2CHCHCHCHCH])* + H*", "rev-vdW-DF2": [-0.08, 0.57, 8.1, 8.8, 9.4], "r²SCAN+rVV10": [-0.14, 0.59, 7.8, 8.7, 9.2], "optB88-vdW": [-0.04, 0.58, 8.0, 8.8, 9.3], "RPBE": [0.04, 0.87, 4.9, 6.2, 7.2], "bonds_at_the_saddle": "C–H 1.53 Å", "log10_prefactor": 13.9}, {"step": "(EtCp)* → cyclo[C(CHCH3)CHCHCHCH]* + H*", "rev-vdW-DF2": [-0.56, 0.42, 9.7, 10.3, 10.8], "r²SCAN+rVV10": [-0.69, 0.35, 10.5, 10.9, 11.3], "optB88-vdW": [-0.5, 0.51, 8.7, 9.5, 10.0], "RPBE": [-0.36, 0.56, 8.2, 9.0, 9.7], "bonds_at_the_saddle": "C–H 1.39 Å", "log10_prefactor": 14.0}, {"step": "Ir(cyclo[CH2CHCHCHCHCH])* → Ir* + cyclo[CH2CHCHCHCHCH]*", "rev-vdW-DF2": [0.1, 0.68, 4.5, 5.6, 6.4], "r²SCAN+rVV10": [0.0, 0.62, 5.2, 6.2, 6.9], "optB88-vdW": [0.19, 0.78, 3.5, 4.8, 5.7], "RPBE": [0.91, 1.55, -4.7, -2.0, -0.1], "bonds_at_the_saddle": "Ir–C 2.31 Å", "log10_prefactor": 11.6}, {"step": "cyclo[C(CHCH3)CHCHCHCH]* → cyclo[C(CHCH2)CHCHCHCH]* + H*", "rev-vdW-DF2": [-0.11, 0.69, 6.5, 7.6, 8.4], "r²SCAN+rVV10": [-0.17, 0.67, 6.8, 7.9, 8.6], "optB88-vdW": [-0.03, 0.81, 5.4, 6.7, 7.6], "RPBE": [0.09, 0.87, 4.6, 6.1, 7.1], "bonds_at_the_saddle": "C–H 1.48 Å", "log10_prefactor": 13.7}, {"step": "cyclo[C(CHCH2)CHCHCHCH]* → cyclo[C(CHCH)CHCHCHCH]* + H*", "rev-vdW-DF2": [0.07, 0.71, 6.8, 8.0, 8.8], "r²SCAN+rVV10": [-0.05, 0.63, 7.7, 8.7, 9.4], "optB88-vdW": [0.15, 0.82, 5.6, 7.0, 7.9], "RPBE": [0.12, 0.77, 6.1, 7.4, 8.3], "bonds_at_the_saddle": "C–H 1.47 Å", "log10_prefactor": 14.2}, {"step": "cyclo[C(CHCH)CHCHCHCH]* → cyclo[C(CHC)CHCHCHCH]* + H*", "rev-vdW-DF2": [0.06, 0.56, 8.6, 9.4, 10.0], "r²SCAN+rVV10": [0.03, 0.53, 8.9, 9.7, 10.3], "optB88-vdW": [0.1, 0.62, 8.0, 8.9, 9.6], "RPBE": [0.09, 0.58, 8.3, 9.2, 9.8], "bonds_at_the_saddle": "C–H 1.54 Å", "log10_prefactor": 14.3}, {"step": "cyclo[C(CHC)CHCHCHCH]* → cyclo[C(CHC)CCHCHCH]* + H*", "rev-vdW-DF2": [0.53, 1.11, 2.8, 4.6, 5.9], "r²SCAN+rVV10": [0.48, 1.11, 2.7, 4.6, 5.9], "optB88-vdW": [0.61, 1.22, 1.5, 3.6, 5.0], "RPBE": [0.58, 1.19, 1.9, 3.9, 5.3], "bonds_at_the_saddle": "C–H 1.56 Å", "log10_prefactor": 14.3}, {"step": "cyclo[CH2CHCHCHCHCH]* → C6H6* + H*", "rev-vdW-DF2": [-0.47, 0.44, 9.3, 9.9, 10.4], "r²SCAN+rVV10": [-0.54, 0.41, 9.6, 10.2, 10.6], "optB88-vdW": [-0.41, 0.54, 8.2, 9.0, 9.6], "RPBE": [-0.35, 0.55, 8.1, 9.0, 9.6], "bonds_at_the_saddle": "C–H 1.50 Å", "log10_prefactor": 13.8}, {"step": "cyclo[C(CHC)CCHCHCH]* → cyclo[C(CHC)CCCHCH]* + H*", "rev-vdW-DF2": [0.47, 1.09, 3.6, 5.5, 6.9], "r²SCAN+rVV10": [0.55, 1.16, 3.0, 5.0, 6.4], "optB88-vdW": [0.32, 1.01, 4.5, 6.3, 7.5], "RPBE": [0.08, 0.84, 6.3, 7.8, 8.8], "bonds_at_the_saddle": "C–H 1.49 Å", "log10_prefactor": 15.2}, {"step": "C6H6* → cyclo[CCHCHCHCHCH]* + H*", "rev-vdW-DF2": [0.56, 1.2, 2.2, 4.2, 5.7], "r²SCAN+rVV10": [0.47, 1.16, 2.6, 4.5, 5.9], "optB88-vdW": [0.62, 1.29, 1.2, 3.4, 4.9], "RPBE": [0.6, 1.26, 1.6, 3.7, 5.2], "bonds_at_the_saddle": "C–H 1.58 Å", "log10_prefactor": 14.7}, {"step": "cyclo[C(CHC)CCCHCH]* → CCHCHC(C)CHC*", "note": "Its top is the highest of several saddles.", "rev-vdW-DF2": [-0.96, 0.18, 11.5, 11.8, 12.0], "r²SCAN+rVV10": [-1.16, 0.16, 11.7, 11.9, 12.1], "optB88-vdW": [-0.8, 0.26, 10.6, 11.0, 11.3], "RPBE": [-0.69, 0.26, 10.6, 11.0, 11.3], "bonds_at_the_saddle": "C–C 1.81 Å", "log10_prefactor": 13.3}, {"step": "cyclo[CCHCHCHCHCH]* → cyclo[CCCHCHCHCH]* + H*", "rev-vdW-DF2": [0.26, 1.01, 3.8, 5.6, 6.9], "r²SCAN+rVV10": [0.37, 1.17, 2.1, 4.2, 5.7], "optB88-vdW": [0.09, 0.84, 5.6, 7.1, 8.1], "RPBE": [-0.25, 0.51, 9.1, 10.0, 10.7], "bonds_at_the_saddle": "C–H 1.23 Å", "log10_prefactor": 14.5}, {"step": "cyclo[CCCHCHCHCH]* → CCHCHCHCHC*", "rev-vdW-DF2": [-0.6, 1.0, 3.3, 5.1, 6.3], "r²SCAN+rVV10": [-0.85, 1.04, 2.9, 4.7, 6.0], "optB88-vdW": [-0.36, 1.08, 2.5, 4.4, 5.7], "RPBE": [-0.09, 1.03, 3.0, 4.8, 6.1], "bonds_at_the_saddle": "C–C 1.85 Å", "log10_prefactor": 13.9}, {"step": "CCHCHCHCHC* → CCHCHCHCC* + H*", "rev-vdW-DF2": [0.47, 1.58, -1.3, 1.4, 3.4], "r²SCAN+rVV10": [0.55, 1.74, -3.0, 0.0, 2.2], "optB88-vdW": [0.34, 1.5, -0.5, 2.1, 4.0], "RPBE": [0.12, 1.29, 1.7, 4.0, 5.5], "bonds_at_the_saddle": "C–H 1.41 Å", "log10_prefactor": 15.3}, {"step": "CCHCHCHCC* → CCHCHCHC* + C*", "rev-vdW-DF2": [-0.56, 0.9, 4.0, 5.6, 6.7], "r²SCAN+rVV10": [-0.75, 0.92, 3.8, 5.4, 6.6], "optB88-vdW": [-0.4, 1.0, 3.0, 4.8, 6.0], "RPBE": [-0.23, 1.04, 2.5, 4.4, 5.7], "bonds_at_the_saddle": "C–C 1.92 Å", "log10_prefactor": 13.5}, {"step": "CH* + C* → CHC*", "times": "9/2", "rev-vdW-DF2": [0.72, 1.44, -2.3, 0.4, 2.3], "r²SCAN+rVV10": [0.79, 1.53, -3.2, -0.4, 1.6], "optB88-vdW": [0.68, 1.41, -2.0, 0.6, 2.5], "RPBE": [0.65, 1.41, -2.0, 0.7, 2.5], "bonds_at_the_saddle": "C–C 2.29 Å", "log10_prefactor": 13.0}, {"step": "CHC* + CH* → CHCHC*", "times": "9/2", "rev-vdW-DF2": [0.0, 1.27, -0.5, 1.8, 3.4], "r²SCAN+rVV10": [0.08, 1.4, -1.9, 0.7, 2.5], "optB88-vdW": [-0.05, 1.25, -0.3, 2.0, 3.6], "RPBE": [-0.01, 1.27, -0.6, 1.8, 3.4], "bonds_at_the_saddle": "C–C 2.00 Å", "log10_prefactor": 13.0}, {"step": "CHCHC* + C* → CCHCHC*", "times": "9/2", "rev-vdW-DF2": [-0.53, 1.12, 1.2, 3.2, 4.7], "r²SCAN+rVV10": [-0.42, 1.27, -0.4, 1.9, 3.6], "optB88-vdW": [-0.54, 1.12, 1.2, 3.3, 4.7], "RPBE": [-0.57, 1.12, 1.2, 3.3, 4.7], "bonds_at_the_saddle": "C–C 2.13 Å", "log10_prefactor": 13.1}, {"step": "2 H* → H2*", "times": "11/2", "rev-vdW-DF2": [0.96, 1.01, 4.0, 6.0, 7.3], "r²SCAN+rVV10": [1.18, 1.19, 2.2, 4.4, 6.0], "optB88-vdW": [0.88, 0.95, 4.7, 6.5, 7.8], "RPBE": [0.77, 0.93, 4.9, 6.7, 7.9], "bonds_at_the_saddle": "H–H 0.76 Å", "log10_prefactor": 14.9}, {"step": "H2* → H2(g)", "times": "11/2", "rev-vdW-DF2": [0.05, 0.05, 11.1, 11.0, 11.0], "r²SCAN+rVV10": [0.06, 0.06, 11.0, 10.9, 10.9], "optB88-vdW": [0.06, 0.06, 11.0, 10.9, 10.9], "RPBE": [-0.02, 0.0, 11.8, 11.6, 11.5], "log10_prefactor": 11.4}, {"step": "Ir* → Ir(s)", "reaction_energy_eV": {"rev-vdW-DF2": -1.83, "r²SCAN+rVV10": -1.93, "optB88-vdW": -1.73, "RPBE": -1.72}}]}, {"dose": "H2", "sum": "CCHCHC(C)CHC* + CCHCHCHC* + 9/2 CCHCHC* + 10 H2(g) → 13/2 C2H4(g) + 9 CH* + 8 C*", "steps": [{"step": "CCHCHC(C)CHC* → CCHCHCCHC* + C*", "rev-vdW-DF2": [0.07, 1.46, -2.2, 0.4, 2.3], "r²SCAN+rVV10": [-0.01, 1.42, -1.8, 0.8, 2.6], "optB88-vdW": [0.04, 1.51, -2.7, 0.1, 2.0], "RPBE": [0.05, 1.61, -3.8, -0.9, 1.2], "bonds_at_the_saddle": "C–C 2.71 Å", "log10_prefactor": 13.3}, {"step": "CCHCHCCHC* → CHCCHCHC* + C*", "rev-vdW-DF2": [0.17, 1.29, -0.2, 2.1, 3.8], "r²SCAN+rVV10": [0.1, 1.31, -0.5, 1.9, 3.6], "optB88-vdW": [0.2, 1.27, -0.1, 2.2, 3.9], "RPBE": [0.21, 1.31, -0.4, 1.9, 3.6], "bonds_at_the_saddle": "C–C 2.23 Å", "log10_prefactor": 13.4}, {"step": "CCHCHCHC* → CHCHCHC* + C*", "rev-vdW-DF2": [0.59, 1.66, -4.9, -1.9, 0.2], "r²SCAN+rVV10": [0.45, 1.64, -4.8, -1.8, 0.3], "optB88-vdW": [0.71, 1.67, -5.1, -2.1, 0.1], "RPBE": [0.73, 1.72, -5.6, -2.5, -0.3], "bonds_at_the_saddle": "C–C 2.58 Å", "log10_prefactor": 12.6}, {"step": "CHCCHCHC* → CCHCHC* + CH*", "note": "Its lowest proposed path had no saddle. Any further barrier is the height of a pose on that path over the lowest one.", "rev-vdW-DF2": [-0.46, 3.3, 4.9, 6.1], "r²SCAN+rVV10": [-0.66, 0.95, 3.2, 4.9, 6.1], "optB88-vdW": [-0.28, 0.99, 2.8, 4.5, 5.8], "RPBE": [-0.27, 0.98, 2.9, 4.6, 5.8], "log10_prefactor": 13.2}, {"step": "H2(g) → H2*", "times": "10", "rev-vdW-DF2": [-0.05, 0.0, 5.8, 5.7, 5.7], "r²SCAN+rVV10": [-0.06, 0.0, 5.8, 5.7, 5.7], "optB88-vdW": [-0.06, 0.0, 5.8, 5.7, 5.7], "RPBE": [0.02, 0.02, 5.8, 5.7, 5.7]}, {"step": "H2* → 2 H*", "times": "10", "rev-vdW-DF2": [-0.96, 0.06, 10.7, 10.8, 10.9], "r²SCAN+rVV10": [-1.18, 0.0, 11.3, 11.3, 11.3], "optB88-vdW": [-0.88, 0.07, 10.6, 10.7, 10.8], "RPBE": [-0.77, 0.16, 9.6, 9.9, 10.1], "bonds_at_the_saddle": "H–H 0.76 Å", "log10_prefactor": 11.3}, {"step": "CHCHCHC* → CHCHC* + CH*", "times": "13/2", "rev-vdW-DF2": [-0.22, 0.89, 4.4, 6.0, 7.1], "r²SCAN+rVV10": [-0.3, 0.92, 4.0, 5.7, 6.8], "optB88-vdW": [-0.18, 3.8, 5.5, 6.7], "RPBE": [-0.19, 0.93, 3.9, 5.6, 6.7], "bonds_at_the_saddle": "C–C 1.95 Å", "log10_prefactor": 13.7}, {"step": "CHCHC* → CHC* + CH*", "times": "13/2", "rev-vdW-DF2": [0.0, 1.27, 0.6, 2.9, 4.5], "r²SCAN+rVV10": [-0.08, 1.32, 0.2, 2.5, 4.1], "optB88-vdW": [0.05, 1.3, 0.4, 2.7, 4.3], "RPBE": [0.01, 1.29, 0.5, 2.8, 4.4], "bonds_at_the_saddle": "C–C 2.00 Å", "log10_prefactor": 14.1}, {"step": "CH* → C* + H*", "times": "5", "rev-vdW-DF2": [0.47, 1.1, 2.6, 4.5, 5.8], "r²SCAN+rVV10": [0.37, 1.05, 3.2, 4.9, 6.2], "optB88-vdW": [0.5, 1.17, 1.9, 3.9, 5.3], "RPBE": [0.54, 1.17, 1.9, 3.9, 5.3], "bonds_at_the_saddle": "C–H 1.53 Å", "log10_prefactor": 14.2}, {"step": "CCHCHC* + H* → CHCHCHC*", "times": "11/2", "rev-vdW-DF2": [0.28, 0.6, 6.7, 7.8, 8.5], "r²SCAN+rVV10": [0.36, 0.63, 6.4, 7.5, 8.3], "optB88-vdW": [0.21, 0.64, 6.3, 7.4, 8.2], "RPBE": [0.22, 0.61, 6.5, 7.7, 8.4], "bonds_at_the_saddle": "C–H 1.46 Å", "log10_prefactor": 13.0}, {"step": "CHC* + H* → CH2C*", "times": "13/2", "rev-vdW-DF2": [-0.66, 0.78, 5.0, 6.4, 7.3], "r²SCAN+rVV10": [-0.58, 0.89, 3.8, 5.4, 6.5], "optB88-vdW": [-0.72, 0.78, 4.9, 6.3, 7.3], "RPBE": [-0.75, 0.8, 4.7, 6.1, 7.1], "bonds_at_the_saddle": "C–H 1.60 Å", "log10_prefactor": 13.2}, {"step": "CH2C* + H* → CH2CH*", "times": "13/2", "rev-vdW-DF2": [0.45, 0.62, 6.2, 7.3, 8.1], "r²SCAN+rVV10": [0.6, 0.64, 5.5, 6.8, 7.7], "optB88-vdW": [0.39, 0.65, 6.0, 7.1, 8.0], "RPBE": [0.42, 0.62, 6.3, 7.4, 8.2], "bonds_at_the_saddle": "C–H 1.39 Å", "log10_prefactor": 12.8}, {"step": "CH2CH* + H* → C2H4*", "times": "13/2", "rev-vdW-DF2": [0.17, 0.45, 8.0, 8.8, 9.4], "r²SCAN+rVV10": [0.25, 0.45, 8.0, 8.8, 9.4], "optB88-vdW": [0.08, 0.48, 7.6, 8.5, 9.2], "RPBE": [0.06, 0.45, 8.0, 8.8, 9.4], "bonds_at_the_saddle": "C–H 1.48 Å", "log10_prefactor": 12.7}, {"step": "C2H4* → C2H4(g)", "times": "13/2", "rev-vdW-DF2": [1.39, 1.39, 2.7, 5.1, 6.8], "r²SCAN+rVV10": [1.6, 1.6, 0.4, 3.2, 5.2], "optB88-vdW": [1.35, 1.35, 3.1, 5.5, 7.1], "RPBE": [0.61, 0.61, 11.0, 12.0, 12.7], "log10_prefactor": 17.3}]}]}, "competing_reactions": {"fastest_steps_of_each_reactant_and_ligand": {"Ir(EtCp)(chd)*": [{"step": "Ir(EtCp)(chd)* → Ir(chd)* + (EtCp)*", "values": "as above"}, {"step": "Ir(EtCp)(chd)* → Ir(cyclo[CH2CHCHCHCHCH])(EtCp)* + H*", "rev-vdW-DF2": [-2.67, 0.52, 8.6, 9.6, 10.2], "r²SCAN+rVV10": [-2.94, 0.67, 7.0, 8.2, 9.1], "optB88-vdW": [-2.51, 0.51, 8.7, 9.6, 10.2], "RPBE": [-1.53, 0.06, 13.0, 13.1, 13.1], "bonds_at_the_saddle": "C–H 1.61 Å", "log10_prefactor": 14.1}, {"step": "Ir(EtCp)(chd)* → Ir(cyclo[C(CHCH3)CHCHCHCH])(chd)* + H*", "rev-vdW-DF2": [-2.99, 0.61, 8.1, 9.1, 9.9], "r²SCAN+rVV10": [-3.33, 0.62, 7.9, 9.0, 9.8], "optB88-vdW": [-2.77, 0.73, 6.8, 8.0, 9.0], "RPBE": [-1.42, 0.77, 6.4, 7.7, 8.7], "bonds_at_the_saddle": "C–H 1.44 Å", "log10_prefactor": 14.5}, {"step": "Ir(EtCp)(chd)* → Ir(EtCp)(chd)(g)", "rev-vdW-DF2": [1.29, 1.29, 5.0, 7.3, 9.0], "r²SCAN+rVV10": [1.71, 1.71, 0.5, 3.6, 5.8], "optB88-vdW": [1.39, 1.39, 3.9, 6.4, 8.2], "RPBE": [-0.55, 0.0, 13.0, 13.1, 13.1], "log10_prefactor": 18.7}], "CH3CH2I*": [{"step": "CH3CH2I* → C2H5* + I*", "note": "In DFT further bonds parted beyond its top.", "rev-vdW-DF2": [-1.28, 0.21, 11.5, 11.7, 11.9], "r²SCAN+rVV10": [-1.45, 0.22, 11.3, 11.6, 11.8], "optB88-vdW": [-1.26, 0.23, 11.2, 11.5, 11.7], "RPBE": [-1.07, 0.28, 10.7, 11.1, 11.3], "bonds_at_the_saddle": "C–I 2.57 Å", "log10_prefactor": 13.5}, {"step": "CH3CH2I* → CH2CH2I* + H*", "note": "In DFT further bonds parted beyond its top.", "rev-vdW-DF2": [-0.15, 0.22, 11.4, 11.6, 11.8], "r²SCAN+rVV10": [-0.26, 0.23, 11.3, 11.6, 11.8], "optB88-vdW": [-0.14, 0.24, 11.2, 11.5, 11.7], "RPBE": [0.1, 0.29, 10.6, 11.0, 11.3], "bonds_at_the_saddle": "C–H 1.19 Å", "log10_prefactor": 13.5}, {"step": "CH3CH2I* → CH3CH2I(g)", "rev-vdW-DF2": [1.17, 1.17, 4.3, 6.4, 7.8], "r²SCAN+rVV10": [1.42, 1.42, 1.7, 4.2, 5.9], "optB88-vdW": [1.13, 1.13, 4.8, 6.7, 8.1], "RPBE": [0.15, 0.15, 13.0, 13.1, 13.1], "log10_prefactor": 16.7}], "H2*": [{"step": "H2* → H2(g)", "values": "as above"}, {"step": "H2* → 2 H*", "values": "as above"}], "(EtCp)*": [{"step": "(EtCp)* → cyclo[C(CHCH3)CHCHCHCH]* + H*", "values": "as above"}], "chd*": [{"step": "chd* → cyclo[CH2CHCHCHCHCH]* + H*", "rev-vdW-DF2": [-0.48, 0.44, 9.2, 9.8, 10.3], "r²SCAN+rVV10": [-0.6, 0.4, 9.6, 10.2, 10.6], "optB88-vdW": [-0.42, 0.53, 8.2, 9.0, 9.6], "RPBE": [-0.35, 0.56, 7.9, 8.8, 9.4], "bonds_at_the_saddle": "C–H 1.48 Å", "log10_prefactor": 13.7}, {"step": "chd* → chd(g)", "rev-vdW-DF2": [2.53, 2.53, -7.9, -3.2, 0.0], "r²SCAN+rVV10": [2.96, 2.96, -12.5, -7.0, -3.3], "optB88-vdW": [2.38, 2.38, -6.3, -1.9, 1.1], "RPBE": [0.81, 0.81, 10.5, 11.9, 12.9], "log10_prefactor": 19.0}]}, "the_precursor_alone": {"about": "One dose and purge of the precursor on the clean face at 400 °C, in rev-vdW-DF2's simulation.", "gases_given_off_less_taken_up_per_nm2": {"H2(g)": 7.2, "Ir(EtCp)(chd)(g)": -1.4, "C6H6(g)": 0.3}, "left_on_each_nm2": {"CCHCHC(C)CHC*": 1.3, "CCHCHCHC*": 1.1, "CCHCHC*": 0.45, "C*": 0.38}, "one_of_its_routes": "Ir(EtCp)(chd)(g) → Ir(s) + C6H6(g) + CCHCHC(C)CHC* + 4 H2(g)", "steps": [{"step": "Ir(EtCp)(chd)(g) → Ir(EtCp)(chd)*", "values": "as above"}, {"step": "Ir(EtCp)(chd)* → Ir(chd)* + (EtCp)*", "values": "as above"}, {"step": "Ir(chd)* → Ir(cyclo[CH2CHCHCHCHCH])* + H*", "values": "as above"}, {"step": "(EtCp)* → cyclo[C(CHCH3)CHCHCHCH]* + H*", "values": "as above"}, {"step": "Ir(cyclo[CH2CHCHCHCHCH])* → Ir* + cyclo[CH2CHCHCHCHCH]*", "values": "as above"}, {"step": "cyclo[C(CHCH3)CHCHCHCH]* → cyclo[C(CHCH2)CHCHCHCH]* + H*", "values": "as above"}, {"step": "cyclo[C(CHCH2)CHCHCHCH]* → cyclo[C(CHCH)CHCHCHCH]* + H*", "values": "as above"}, {"step": "cyclo[C(CHCH)CHCHCHCH]* → cyclo[C(CHC)CHCHCHCH]* + H*", "values": "as above"}, {"step": "cyclo[C(CHC)CHCHCHCH]* → cyclo[C(CHC)CCHCHCH]* + H*", "values": "as above"}, {"step": "cyclo[CH2CHCHCHCHCH]* → C6H6* + H*", "values": "as above"}, {"step": "cyclo[C(CHC)CCHCHCH]* → cyclo[C(CHC)CCCHCH]* + H*", "values": "as above"}, {"step": "cyclo[C(CHC)CCCHCH]* → CCHCHC(C)CHC*", "values": "as above"}, {"step": "C6H6* → C6H6(g)", "rev-vdW-DF2": [2.29, 2.29, -6.0, -1.8, 1.1], "r²SCAN+rVV10": [2.73, 2.73, -10.8, -5.8, -2.3], "optB88-vdW": [2.04, 2.04, -3.4, 0.3, 2.9], "RPBE": [0.5, 0.5, 13.0, 13.1, 13.1], "log10_prefactor": 18.3}, {"step": "2 H* → H2*", "times": "4", "values": "as above"}, {"step": "H2* → H2(g)", "times": "4", "values": "as above"}, {"step": "Ir* → Ir(s)", "values": "as above"}]}, "by_thermodynamics": {"about": "Each reactant's most favourable overall reaction by itself or with the film, whatever its rate, among the calculated solids and this network's gases, by rev-vdW-DF2's free energy at 300 °C.", "Ir(EtCp)(chd)": {"reaction": "Ir(EtCp)(chd)(g) → Ir(s) + 35/4 C(s) + 17/4 CH4(g)", "electronic energy, and free energy at 200, 300 and 400 °C with each gas at 1 bar, in eV": {"rev-vdW-DF2": [-5.58, -7.75, -8.15, -8.54], "r²SCAN+rVV10": [-5.75, -7.93, -8.33, -8.71], "optB88-vdW": [-5.77, -7.94, -8.34, -8.73], "RPBE": [-4.66, -6.84, -7.24, -7.62]}, "agreement": "The functionals agree on the sign at 300 °C, where they differ by up to 1.10 eV, or 14% of its mean size."}, "CH3CH2I": {"reaction": "CH3CH2I(g) → C(s) + CH4(g) + HI(g)", "electronic energy, and free energy at 200, 300 and 400 °C with each gas at 1 bar, in eV": {"rev-vdW-DF2": [-0.24, -0.93, -1.03, -1.14], "r²SCAN+rVV10": [-0.23, -0.91, -1.02, -1.12], "optB88-vdW": [-0.24, -0.92, -1.03, -1.14], "RPBE": [-0.18, -0.86, -0.97, -1.08]}, "agreement": "The functionals agree on the sign at 300 °C, where they differ by up to 0.06 eV, or 6% of its mean size."}, "H2": "none"}, "decomposition_in_the_gas": {"method": "Single points in Gaussian bases in our DFT code, on PBE0-D3(BJ) structures, for the single steps that a search with the learned potential OrbMol-v2 found likeliest. Saddles have transition-state theory's rates, and bonds that break without one a ceiling, from rejoining at every collision. The rates are for 10 Pa of the vapour in 100 Pa of N2, and are forward ones alone, so less is lost where the products rejoin. Surfaces, chains and routes of several steps aren't counted, and can be far faster. Against 5 measured rates of silanes' and aluminium alkyls' eliminations at high pressure, the rates were off by a mean factor of 18.1 in ωB97M-V, 19.8 in PBE0-D3(BJ) and 86.0 in r²SCAN-D4. As free-energy barriers, in ωB97M-V, 8 differences between them of over 0.2 eV (0.68 on average) were 29% off, and 100% had the right sign. So ωB97M-V missed our pass mark (tenfold, with differences under 50% off and 85% right in sign). No transition metal's rate was checked, nor the slowing at low pressure. These rates aren't in the simulation.", "Ir(EtCp)(chd)": {"fastest_at_400_°C": "Ir(EtCp)(chd) → Ir(cyclo[C(CH2)CHCHCHCH])(chd) + CH3", "doubts": ["A cyclic diene can pass its hydrogens to the metal and on to another ligand, or lose them as H2, in several steps, which the total lacks."], "log10 of a ceiling on the calculated channels' forward rate per second at 200, 300 and 400 °C": {"ωB97M-V": [-18.8, -12.1, -7.4], "PBE0-D3(BJ)": [-17.1, -10.7, -6.2], "r²SCAN-D4": [-13.6, -7.8, -3.8], "ωB97M(2)": [-19.1, -12.3, -7.6], "CCSD(T)": [-18.1, -11.6, -7.0]}}, "CH3CH2I": {"fastest_at_400_°C": "CH3CH2I → C2H5 + I", "log10 of a ceiling on the calculated channels' forward rate per second at 200, 300 and 400 °C": {"ωB97M-V": [-9.1, -5.1, -2.4], "PBE0-D3(BJ)": [-9.4, -5.3, -2.5], "r²SCAN-D4": [-8.0, -4.2, -1.5], "ωB97M(2)": [-10.2, -6.0, -3.1], "CCSD(T)": [-10.0, -5.8, -3.0]}}, "H2": {"fastest_at_400_°C": "H2 → 2 H", "log10 of a ceiling on the calculated channels' forward rate per second at 200, 300 and 400 °C": {"ωB97M-V": [-39.8, -31.6, -25.8], "PBE0-D3(BJ)": [-38.0, -30.1, -24.5], "r²SCAN-D4": [-39.4, -31.3, -25.6], "ωB97M(2)": [-39.8, -31.6, -25.8], "CCSD(T)": [-40.2, -31.9, -26.1]}}}}, "simulated_growth": {"about": "Simulated every 25 °C. Growth is the metal's atoms a nm² in the last cycle, and counts from 0.15. It's unlimited, as in chemical vapour deposition, if it's over 30 or if a dose of the precursor by itself still deposits over a quarter as much after 200 to 1,900 s of it, on the shared steps, which lack any traps or routes that this cycle's add. That deposit may then still be changing, by tenfold or more. What one reactant deposits otherwise is named at about that share, and etching is a net loss of the metal. Such rates assume an endless supply of gas. Self-limited growth needn't be saturated, since the cycle may clear the residues that stop a reactant by itself. A window is where growth is self-limited, the metal's share of the deposit is within 9 at.% of the film's, the precursor doesn't go on depositing with its residues, and no foreign solid is named. One is named only if it's favoured at the end of every dose (in unlimited growth, of the precursor's), among the elements and the incomplete set of compounds, nearly all binary, that were calculated. The face also has to hold over one atom a nm² of each of its foreign elements, even if only in whole ligands, so a solid may be favoured within a window too. Of several, the one that gains most for each of its atoms is named, though another may be more stable. All four functionals put every checked deposition from a halide, a carbonyl or RuO4 too far uphill, by about half of its enthalpy's mean size, so a lack of growth, or etching, may be false even where they agree.", "doubt": "The precursor's carbon has no sink in the model's main runs, so any that stays shuts the face, and limits the growth by assumption. A lack of deposition by the precursor alone, or a window's upper end, is therefore no sign that it's stable. In the other limit, if its carbon can also become graphite with no barrier, which may be too easy, the precursor alone first goes on depositing at 350 °C in rev-vdW-DF2. Only bare C atoms and chains become graphite, so any other fragments can jam the face, and delay that by over 100 K.", "rev-vdW-DF2": {"outcomes": {"50 to 75 °C": "no growth of Ir", "100 to 350 °C": "no growth of Ir, with solid C favoured", "375 to 650 °C": "self-limited growth, with solid C favoured"}, "°C": [100, 150, 200, 250, 300, 350, 400], "Ir in a cycle": [0, 0, 0, 0, 0, 0, 0.65], "Ir from the precursor alone, with no sink for its carbon": [0, 0, 0, 0, 0, 0, 0], "Ir from the precursor alone, if its residues can form solids, and its carbon graphite, with no barrier": [0, 0, 0, 0, 0, 0.45, 3.6], "C left in broken ligands by its first dose": [16, 17, 17, 16, 17, 17, 17], "at_350_°C_where_the_cycles_give_no_growth": {"left_on_each_nm2": {"I*": 3.8, "CCHCHC(C)CHC*": 1.6, "CCHCHCHC*": 1.2, "CCHCHC*": 0.34}, "most_limiting_step": "CHC* + CH* → CHCHC*, in the dose and purge of CH3CH2I. Its barrier on the bare face is 1.27 eV. Made ten times faster both ways, it raises the growth a few cycles later from 0.0011 to 0.33, the most of 49 tried that pile up no residue. Over the last 20 of 200 more cycles the mean growth is 0.24 with that haste, and 0.0011 without."}}, "r²SCAN+rVV10": {"outcomes": {"50 to 175 °C": "no growth of Ir", "200 to 350 °C": "no growth of Ir, with solid C favoured", "375 to 650 °C": "self-limited growth"}, "°C": [100, 150, 200, 250, 300, 350, 400], "Ir in a cycle": [0, 0, 0, 0, 0, 0, 1.3], "Ir from the precursor alone, with no sink for its carbon": [0, 0, 0, 0, 0, 0, 0], "Ir from the precursor alone, if its residues can form solids, and its carbon graphite, with no barrier": [0, 0, 0, 0, 0, 0, 2.2], "C left in broken ligands by its first dose": [17, 17, 18, 17, 17, 18, 18], "at_350_°C_where_the_cycles_give_no_growth": {"left_on_each_nm2": {"I*": 4.1, "CCHCHC(C)CHC*": 1.5, "CCHCHCHC*": 1.2, "CCHCHC*": 0.53}, "most_limiting_step": "CH3* + H* → CH4*, in the dose and purge of H2. Its barrier on the bare face is 0.75 eV. Made ten times faster both ways, it raises the growth a few cycles later from 0.0033 to 0.84, the most of 44 tried that pile up no residue. Over the last 20 of 200 more cycles the mean growth is 0.83 with that haste, and 0.0033 without."}}, "optB88-vdW": {"outcomes": {"50 °C": "no growth of Ir", "75 to 350 °C": "no growth of Ir, with solid C favoured", "375 to 650 °C": "self-limited growth, with solid C favoured"}, "°C": [100, 150, 200, 250, 300, 350, 400], "Ir in a cycle": [0, 0, 0, 0.016, 0, 0.087, 1.0], "Ir from the precursor alone, with no sink for its carbon": [0.018, 0, 0, 0, 0, 0, 0], "Ir from the precursor alone, if its residues can form solids, and its carbon graphite, with no barrier": [0.018, 0, 0, 0, 0, 0.87, 4.6], "C left in broken ligands by its first dose": [10, 15, 17, 17, 18, 18, 18], "at_350_°C_where_the_cycles_give_no_growth": {"left_on_each_nm2": {"I*": 3.7, "CCHCHCHC*": 2.4, "CCHCHC(C)CHC*": 0.53, "CCHCHC*": 0.51}, "most_limiting_step": "CH3* + H* → CH4*, in the dose and purge of H2. Its barrier on the bare face is 0.77 eV. Made ten times faster both ways, it raises the growth a few cycles later from 0.086 to 0.88, the most of 40 tried that pile up no residue. Over the last 20 of 200 more cycles the mean growth is 0.91 with that haste, and 0.083 without."}}, "RPBE": {"outcomes": {"50 to 125 °C": "no growth of Ir", "150 to 525 °C": "no growth of Ir, with solid C favoured", "550 to 650 °C": "no growth of Ir"}, "°C": [100, 150, 200, 250, 300, 350, 400], "Ir in a cycle": [0, 0, 0, 0, 0, 0, 0], "Ir from the precursor alone, with no sink for its carbon": [0, 0, 0, 0, 0, 0, 0], "Ir from the precursor alone, if its residues can form solids, and its carbon graphite, with no barrier": [0, 0, 0, 0, 0, 0, 0], "C left in broken ligands by its first dose": [0, 0, 0, 0, 0, 0, 0], "at_400_°C_where_the_cycles_give_no_growth": {"left_on_each_nm2": {"C*": 2.9, "CCHCHCHC*": 0.4, "CCHCHC*": 0.14}, "most_limiting_step": "Ir(EtCp)(chd)* → Ir(cyclo[CH2CHCHCHCHCH])(EtCp)* + H*, in the dose and purge of Ir(EtCp)(chd). Its barrier on the bare face is 0.06 eV. Made ten times faster both ways, it raises the growth a few cycles later from 5.4e-06 to 9.8e-06, the most of 33 tried that pile up no residue. Over the last 20 of 200 more cycles the mean growth is 9.8e-06 with that haste, and 5.4e-06 without."}}, "rev-vdW-DF2, if every adsorbate crowds every other": {"50 to 75 °C": "no growth of Ir", "100 to 350 °C": "no growth of Ir, with solid C favoured", "375 to 650 °C": "self-limited growth, with solid C favoured"}, "rev-vdW-DF2, if a metal atom can join or leave the film with one halogen, as at a kink": {"50 to 75 °C": "no growth of Ir", "100 to 350 °C": "no growth of Ir, with solid C favoured", "375 to 650 °C": "self-limited growth, with solid C favoured"}}, "one_simulated_cycle": {"about": "Cycle 14 of rev-vdW-DF2's simulation at 400 °C, on each nm². Only the largest amounts are given.", "doses": [{"dose": "Ir(EtCp)(chd)", "gases_given_off_less_taken_up": {"H2(g)": 2.5, "Ir(EtCp)(chd)(g)": -0.65, "C6H6(g)": 0.45}, "left_after_its_purge": {"I*": 3.2, "CCHCHCHC*": 1.4, "CCHCHC(C)CHC*": 1.1, "CCHCHC*": 0.48, "C*": 0.33}}, {"dose": "CH3CH2I", "gases_given_off_less_taken_up": {"CH3CH2I(g)": -86, "C2H4(g)": 85, "H2(g)": 37, "I2(g)": 33, "HI(g)": 16, "I(g)": 0.4}, "left_after_its_purge": {"I*": 6.1, "CCHCHC(C)CHC*": 1.6, "CCHCHCHC*": 1.4, "CCHCHC*": 0.41}}, {"dose": "H2", "gases_given_off_less_taken_up": {"H2(g)": -13, "CH4(g)": 5.8, "HI(g)": 2.9, "C2H4(g)": 0.93, "cyclo[C(CHCH3)CHCHCHCH](g)": 0.068}, "left_after_its_purge": {"I*": 3.2, "C*": 1.9, "CCHCHCHC*": 1.3, "CCHCHC*": 0.53, "CCHCHC(C)CHC*": 0.13}}]}, "simulated_window_up_to_400_°C": {"rev-vdW-DF2": "none", "r²SCAN+rVV10": "375 to 400 °C", "optB88-vdW": "none", "RPBE": "none", "agreement": "The functionals disagree on whether there is one.", "rev-vdW-DF2, if every adsorbate crowds every other": "none", "rev-vdW-DF2, if a metal atom can join or leave the film with one halogen, as at a kink": "none", "what the precursor's own deposition leaves of each window if its carbon can also become graphite with no barrier": {"r²SCAN+rVV10": "375 °C"}, "self-limited growth, without the window's other conditions": {"rev-vdW-DF2": "375 to 400 °C", "r²SCAN+rVV10": "375 to 400 °C", "optB88-vdW": "375 to 400 °C", "RPBE": "none"}}}